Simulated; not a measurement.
{"formula": "InAl3As4", "space_group": "P-43m", "property": "a dopant's or impurity's charge states, levels and formation energy", "of": {"defect": "Sc on Al's site"}, "series": ["Guests on Al's site in InAl3As4 (P-43m)", "Sc on Al's site in different crystals"], "results": {"r²SCAN": {"method": {"name": "r²SCAN supercell at one k-point, searched from several starting structures in PBEsol, corrected for its size, and set against HSE06's band edges, with the energies of the states that are stable or nearly so from a larger supercell of 96 atoms", "program": "VASP 6.6.1 for the supercells and the alignment of the band edges, and our DFT code for the host's permittivities, gap in HSE06 and competing phases, with our own scripts for the search, the relaxations and the size correction", "known_error": "As it's run here, against 16 measured levels of s and p elements on a site (12 in Si or Ge), this method was 0.09 eV off on average, or 7% of the gap (34% at worst), where guessing mid-gap is 31% off. That passed our mark. It gave no value for 2 more. The tests of the method as it's run here weren't blind: the calculation, and our rules for which values count, were refined after results on those cases had been seen, though nothing was fitted to them. Formation energies were checked only for 8 interstitial 3d metals in Si, and were 0.43 eV (16%) from measured ones on average, and mostly too low.", "formation_energies": "They are VASP's, all lowered by 0.01 eV, which is our DFT code's difference from it on single points at a charge of 0, each with its own elements. That is because VASP's PAW files here are lighter."}, "values": {"host_band_gap_in_HSE06_eV": 2.15, "stable_charges": [0], "transition_levels": [], "formation_energy_with_fermi_level_at_valence_band_top_eV": {"0": 1.34, "-1": 3.73, "-2": 6.51}, "formation_energy_with_fermi_level_in_mid_gap_eV": 1.34, "growth_for_these_energies": {"favours_the_defect": "most", "chemical_potentials_from_elements_at_0_K_eV": {"Sc": -3.19, "Al": -1.25}, "in_equilibrium_with": ["the phases into which the crystal would decompose, in its place", "solid AlAs from the Materials Project", "solid ScAs from the Materials Project"]}}, "bader_charges": {"method": "Bader's partition of r²SCAN's density in our DFT code, on VASP's structures and spins, in units of e. They are usually much smaller than formal charges.", "by_the_cell's_charge": {"0": {"guest": 1.7, "atom_that_it_replaces": 2.09, "nearest_neighbours": [{"element": "As", "count": 4, "mean_charge": -1.69, "in_the_perfect_crystal": -1.78}]}}}, "second_code": {"method": "Our DFT code repeated the stable states in r²SCAN as single points on VASP's structures and spins, with its own PAW files and its own energies of the elements. It then searched each for a lower electronic state, with the spin free and the atoms held. The structures, the band edges, any change in a larger supercell and any hydrogen-like estimate are taken from the first calculation, so those aren't checked.", "formation_energy_from_the_elements_in_mid_gap": {"VASP_eV": -0.59, "dft_eV": -0.61, "difference_as_percent": -2.2}, "search_by_charge": {"0": "It found no state more than 0.05 eV lower."}}}, "HSE06": {"method": {"name": "HSE06 supercell at one k-point, with the atoms relaxed from where r²SCAN left them after a search in PBEsol, and corrected for its size, with r²SCAN's changes of energy in a larger supercell of 96 atoms", "program": "Our DFT code, after the semilocal runs in VASP 6.6.1, with our own scripts for the search, the relaxations and the size correction", "known_error": "As it's run here, against 18 measured levels of s and p elements on a site (13 in Si or Ge), this method was 0.08 eV off on average, or 9% of the gap (36% at worst), and mostly too high, where guessing mid-gap is 32% off. That passed our mark. The tests of the method as it's run here weren't blind: the calculation, and our rules for which values count, were refined after results on those cases had been seen, though nothing was fitted to them."}, "values": {"host_band_gap_eV": 2.15, "stable_charges": [0], "transition_levels": []}}, "DD-RSH-CAM": {"method": {"name": "DD-RSH-CAM supercell at one k-point, with the atoms relaxed from where r²SCAN left them after a search in PBEsol, and corrected for its size, with r²SCAN's changes of energy in a larger supercell of 96 atoms", "program": "Our DFT code, after the semilocal runs in VASP 6.6.1, with our own scripts for the search, the relaxations and the size correction", "known_error": "As it's run here, against 16 measured levels of s and p elements on a site (13 in Si or Ge), this method was 0.10 eV off on average, or 10% of the gap (42% at worst), and mostly too high, where guessing mid-gap is 31% off. That passed our mark. It gave no value for 2 more. The tests of the method as it's run here weren't blind: the calculation, and our rules for which values count, were refined after results on those cases had been seen, though nothing was fitted to them."}, "values": {"host_band_gap_eV": 2.26, "stable_charges": [0], "transition_levels": []}}}, "agreement": "The functionals r²SCAN, HSE06 and DD-RSH-CAM agree that this defect stays neutral, with no donor or acceptor level. These results aren't independent: the hybrids start from r²SCAN's structures and spins, or from each other's, and try no other charge, and r²SCAN takes HSE06's band edges.", "formation_energy_from_the_elements_in_mid_gap": {"about": "The guest comes from its element at 0 K, and any atom that it replaces returns to its own, so no compound limits their chemical potentials. The Fermi level is in the middle of HSE06's gap, and each method has its own lowest charge there. The elements have r²SCAN's structures and magnetic orders in each method, but for weak moments and moves worth under 0.05 eV, and any change that r²SCAN found in a larger supercell is added in each. Unless it's noted otherwise, the r²SCAN and rev-vdW-DF2 values are VASP's, shifted by our DFT code's difference from it on single points in r²SCAN. The HSE06 value comes from the same code and supercells as its levels, with no dispersion forces. The rev-vdW-DF2 value comes from single points in VASP on r²SCAN's structures and spins, at each charge within 0.5 eV of the lowest in r²SCAN. HSE06's and rev-vdW-DF2's formation energies haven't been checked against measurements. HSE06's value rests on elemental Sc, and a hybrid is poorly suited to a metal with partly filled d bands.", "r²SCAN": {"program": "VASP, shifted towards our DFT code", "charge": 0, "energy_eV": -0.61}, "HSE06": {"program": "our DFT code", "charge": 0, "energy_eV": -0.58, "by_charge_with_fermi_level_at_valence_band_top_eV": {"0": -0.58}}, "rev-vdW-DF2": {"program": "VASP, shifted towards our DFT code", "charge": 0, "energy_eV": -0.32}, "agreement": {"on_the_sign": "they agree", "spread_eV": 0.29, "spread_as_percent_of_the_mean_size": 58}}, "explaining_quantities": {"about": "These are for the first supercell, and the charges that came out stable, except those whose energy is only an estimate. Each functional relaxes from the last one's structure, and stops once it's predicted to gain under 8 meV more (16 in r²SCAN, after its first step), so distances may be a few hundredths of an Å off its own minimum, or still the last one's. One k-point can split bonds that should be equal, by as much as 6% for a soft centre in a narrow gap, and so a splitting of that size doesn't show a real distortion. A guest's move off its site may be false too. Orbitals are Kohn–Sham ones at the supercell's one k-point, which misses the band edges, and count from that functional's own valence-band top with no correction for the cell's charge, so they aren't transition levels. The nearest atoms needn't all be bonded.", "host_band_edges_on_r²SCAN's_structure_with_the_mean_potentials_aligned": {"r²SCAN": {"valence_band_top_eV": 0.0, "conduction_band_bottom_eV": 1.87}, "HSE06": {"valence_band_top_eV": -0.21, "conduction_band_bottom_eV": 1.94}}, "host_static_permittivity_in_r²SCAN_principal_values": [11.2, 11.2, 11.2], "r²SCAN": {"moments_and_shares": "within VASP's atomic spheres", "nearest_atoms_of_the_replaced_atom_Å": {"As": [2.47, 2.47, 2.47, 2.47]}, "by_charge": {"0": {"nearest_atoms_Å": {"As": [2.62, 2.62, 2.62, 2.62]}, "guest_off_its_site_Å": 0.01, "largest_move_of_a_host_atom_Å": 0.16, "the_cell's_moment_μB": 0, "highest_filled_orbital": {"eV": -0.46, "percent_on_the_guest": 5}, "lowest_empty_orbital": {"eV": 2.07, "percent_on_the_guest": 52}}}}, "HSE06": {"moments_and_shares": "Hirshfeld's and Voronoi's, in our DFT code", "nearest_atoms_of_the_replaced_atom_Å": {"As": [2.47, 2.47, 2.47, 2.47]}, "by_charge": {"0": {"nearest_atoms_Å": {"As": [2.6, 2.61, 2.61, 2.61]}, "guest_off_its_site_Å": 0.01, "largest_move_of_a_host_atom_Å": 0.15, "the_cell's_moment_μB": 0, "highest_filled_orbital": {"eV": -0.51, "percent_on_the_guest": 2}, "lowest_empty_orbital": {"eV": 2.43, "percent_on_the_guest": 17}}}}, "DD-RSH-CAM": {"moments_and_shares": "Hirshfeld's and Voronoi's, in our DFT code", "nearest_atoms_of_the_replaced_atom_Å": {"As": [2.47, 2.47, 2.47, 2.47]}, "by_charge": {"0": {"no_atom_moved_in_this_functional": true, "nearest_atoms_Å": {"As": [2.62, 2.62, 2.62, 2.62]}, "guest_off_its_site_Å": 0.01, "largest_move_of_a_host_atom_Å": 0.16, "the_cell's_moment_μB": 0, "highest_filled_orbital": {"eV": -0.51, "percent_on_the_guest": 2}, "lowest_empty_orbital": {"eV": 2.54, "percent_on_the_guest": 13}}}}}, "structure": {"host": {"relaxed_in": "r²SCAN", "relaxed_by": "our DFT code", "cell": {"a": 5.781}, "sites": [["In", "1a", 0, 0, 0], ["Al", "3c", 0, 0.5, 0.5], ["As", "4e", 0.2605, 0.2605, 0.2605]], "starting_structure": "an ordered model of a disordered alloy, made by putting other elements into a structure from the Materials Project or the Crystallography Open Database and relaxing it with the learned potential PET-OMat"}, "defect_in_r²SCAN": {"supercell_vectors_Å": [[-5.781, -5.781, 5.781], [-5.781, 5.781, 5.781], [-5.781, 0.0, -11.561]], "the_16_nearest_atoms_from_the_guest_by_charge_Å": {"0": [["As", 1.64, 1.44, 1.45], ["As", -1.62, 1.45, -1.46], ["As", -1.61, -1.48, 1.45], ["As", 1.61, -1.47, -1.45], ["In", 0.02, 2.89, 2.88], ["In", 0.0, 2.89, -2.9], ["In", 0.02, -2.92, 2.88], ["In", 0.0, -2.91, -2.9], ["Al", -2.93, -0.02, 2.9], ["Al", -2.93, 2.92, -0.01], ["Al", 2.94, -0.02, -2.91], ["Al", 2.95, 2.92, 0.0], ["Al", -2.94, -0.01, -2.92], ["Al", 2.95, -0.01, 2.91], ["Al", -2.94, -2.94, 0.0], ["Al", 2.94, -2.94, -0.02]]}}}, "notes": {"on all the methods": ["Charges from +2 to −2 were calculated, in a supercell of 48 atoms whose images lie 10.0 Å apart. There, at one mean-value k-point, away from Γ, VASP relaxed 27 defect structures with PBEsol, and then, with r²SCAN, the best at each charge that the defect held. A relaxation stops, often at its first step in the second functional, once it is predicted to gain under 4 meV more in the first or 8 meV in the second (16 after its first step), and that gain is counted. One that runs out of steps may have up to 50 meV left. The size correction (after Kumagai and Oba) uses a static permittivity of 11.2. Of the structures in PBEsol, 8 began from random distortions, at charges of 0 and −1. Where PBEsol left other forms near the best there, the lowest few were relaxed in r²SCAN too. Last, one in PBEsol began from the best structure of a nearby charge. That stage found no clearly lower state that is counted.", "An electron that might trap itself beside it wasn't sought.", "Only the nearest neighbours are listed, so longer bonds may be left out.", "Every value leaves out spin–orbit coupling, which in r²SCAN narrows the host's gap by 0.10 eV (5%).", "The host was relaxed with its symmetry kept. On a coarser k-mesh that both codes took, VASP's gap with the supercell's PAW files differs from our DFT code's in HSE06 by +0.001 eV (+0.0%), and in DD-RSH-CAM by +0.015 eV (+0.7%).", "DD-RSH-CAM's share of exact exchange comes from the electronic permittivity in r²SCAN, and wasn't made self-consistent. Fitted to the screening in the random-phase approximation on r²SCAN's bands, its inverse range is 1.19 Å⁻¹.", "The search can still miss a lower structure. In 91 settled defects of a random sample, twelve further random starting structures at each charge that they held lowered the least energy at some Fermi level by over 0.1 eV in 11, in r²SCAN's first supercell. The median of those falls was 0.4 eV (17% of the gap), and the largest 1.9 eV. Counting unstable charges too, 27 of 424 states fell by over 0.1 eV. This record's values include no such further random structures.", "To scale any error here, 0.1 eV is 4.6% of this crystal's gap in HSE06. The tests and other runs of ours that the methods' notes cite mostly used earlier builds of the programs."], "on r²SCAN": ["Aligned by the mean electrostatic potential, HSE06's valence-band top lies 0.21 eV below r²SCAN's, and its conduction-band bottom 0.07 eV above r²SCAN's, whose gap is 1.87 eV with the supercell's settings. Unless it is said below, a deep level stays put while those edges move, so its depth changes by that edge's shift.", "With r²SCAN, VASP also relaxed the states that are stable or nearly so in a larger supercell, of 96 atoms whose images lie 14.2 Å apart, and corrected them likewise. That changed their energies by 0.00 eV at 0 and 0.00 eV at −1. The results include those changes, while the structures are the first cell's. Any other charge takes the change of the nearest one that was repeated. Counting from the valence-band top, the first cell alone gave no level in the gap.", "The defect is neutral at every Fermi level, with no level in the gap. No negative state was found to be stable in the gap (though the crossing (0/−1) lies only 0.24 eV inside the conduction band).", "At a charge of 0, it has 4 As at 2.62 Å, where Al had 4 As at 2.47 Å.", "These energies put the crystal 11 meV per atom above its competing phases of other formulas, which is within the functional's error, so it is taken as level with them, which narrows the chemical potentials' range or fixes them.", "Where Sc has a partly filled d or f shell, its levels are less sure, since r²SCAN misplaces such a shell.", "With the Fermi level at the valence-band top, the formation energy is 3.45 eV at a charge of +2. By these runs that charge is never stable, and in a larger cell the defect may not keep it.", "At a charge of −2, where it isn't stable, the last carriers may be the band's own, which only so small a cell holds near the defect.", "The chemical potentials rest on energies at 0 K in r²SCAN, by our DFT code, of the elements, the host and any competing phases, each relaxed within its symmetry and searched for lower magnetic states in small cells. Those phases were picked from lists of known and predicted crystals by earlier calculations and learned potentials' estimates, so one may have been missed. Unmeasured cells that seem to be only the host with a little of the guest weren't counted.", "The formation energy depends only on the difference between the two chemical potentials, and other pairs may give the same."], "on HSE06": ["Our DFT code then relaxed the perfect cell and four of the defect's structures in HSE06, on the same lattice. The perfect cell's atoms moved by up to 0.01 Å, which gained 0.00 eV, and the defect's structures were given the same moves beforehand. The valence-band top and the gap of 2.15 eV are HSE06's by our DFT code for the crystal's own cell, whose atoms were relaxed likewise, but on a k-mesh and with its symmetry kept. That hardly changed the gap.", "At each structure's end our DFT code searched for a lower electronic state, with the net spin free. The atoms were held in that search, so it can miss a state that is lower only once they have moved. For the states that count it found none more than 0.03 eV lower.", "With r²SCAN, VASP also relaxed the states that are stable or nearly so in a larger supercell, of 96 atoms whose images lie 14.2 Å apart, and corrected them likewise. That changed their energies by 0.00 eV at 0 and 0.00 eV at −1. HSE06 wasn't run in that cell, and its energies at those charges are given the same changes. Any other charge takes the change of the nearest one that was repeated.", "The defect is neutral at every Fermi level, with no level found in the gap. No positive state was found to be stable in the gap. No negative state was found to be stable in the gap (though the crossing (0/−1) lies only 0.25 eV inside the conduction band).", "Counting from the valence-band top, the study from r²SCAN's energies, in the same gap, has no level in the gap.", "At a charge of 0, it has 4 As at 2.60 Å, where Al had 4 As at 2.47 Å.", "The defect's own relaxation in HSE06 gained 0.06 eV at +2, 0.01 eV at 0, 0.01 eV at −1 and 0.01 eV at −2.", "Where Sc has a partly filled d or f shell, its levels are less sure, since its starting structures and spins come from semilocal functionals, and a hybrid too can misplace such a shell."], "on DD-RSH-CAM": ["Our DFT code then relaxed the perfect cell and four of the defect's structures in DD-RSH-CAM, on the same lattice. The perfect cell's atoms hardly moved. The valence-band top and the gap of 2.26 eV are DD-RSH-CAM's by our DFT code for the crystal's own cell, whose atoms were relaxed likewise, but on a k-mesh and with its symmetry kept. That hardly changed the gap. DD-RSH-CAM's share of exact exchange falls from 100% at short range to 11% at long range, which is the inverse of the crystal's electronic permittivity, and is half way between at 0.4 Å.", "At each structure's end our DFT code searched for a lower electronic state, with the net spin free. The atoms were held in that search, so it can miss a state that is lower only once they have moved. For the states that count it found none more than 0.03 eV lower.", "With r²SCAN, VASP also relaxed the states that are stable or nearly so in a larger supercell, of 96 atoms whose images lie 14.2 Å apart, and corrected them likewise. That changed their energies by 0.00 eV at 0 and 0.00 eV at −1. DD-RSH-CAM wasn't run in that cell, and its energies at those charges are given the same changes. Any other charge takes the change of the nearest one that was repeated.", "The defect is neutral at every Fermi level, with no level found in the gap. No positive state was found to be stable in the gap. No negative state was found to be stable in the gap (though the crossing (0/−1) lies only 0.18 eV inside the conduction band).", "Counting from the valence-band top, the study from r²SCAN's energies, in HSE06's gap of 2.2 eV, has no level in the gap.", "At a charge of 0, it has 4 As at 2.62 Å, where Al had 4 As at 2.47 Å.", "The defect's own relaxation in DD-RSH-CAM gained 0.05 eV at +2, 0.00 eV at 0, 0.00 eV at −1 and 0.01 eV at −2.", "Where Sc has a partly filled d or f shell, its levels are less sure, since its starting structures and spins come from semilocal functionals, and a hybrid too can misplace such a shell."]}, "run_times": ["HSE06 single point, with a search for lower states, in our DFT code (48 atoms): 124 s on 8 vCPUs (AMD EPYC).", "HSE06 relaxation, with a search for lower states, in our DFT code, 5 runs (48 atoms): 80 to 821 s each on 8 vCPUs (AMD EPYC, Intel Xeon).", "HSE06 band edges of the host in our DFT code, 2 runs (8 atoms): 7 to 12 s each on 16 vCPUs (AMD EPYC).", "HSE06 relaxation of the host's own cell in our DFT code (8 atoms): 13 s on 8 vCPUs (AMD EPYC).", "DD-RSH-CAM single point, with a search for lower states, in our DFT code (48 atoms): 121 s on 8 vCPUs (AMD EPYC).", "DD-RSH-CAM relaxation, with a search for lower states, in our DFT code, 5 runs (48 atoms): 56 to 520 s each on 8 vCPUs (AMD EPYC, Intel Xeon).", "DD-RSH-CAM band edges of the host in our DFT code, 2 runs (8 atoms): 8 to 15 s each on 16 vCPUs (AMD EPYC).", "DD-RSH-CAM relaxation of the host's own cell in our DFT code (8 atoms): 19 s on 8 vCPUs (AMD EPYC).", "HSE06 single point of a reference in our DFT code, 2 runs (1 to 2 atoms): 11 to 18 s each on 8 vCPUs (AMD EPYC).", "r²SCAN single point, with a search for lower states, in our DFT code, 2 runs (48 atoms): 37 to 38 s each on 8 vCPUs (AMD EPYC, Intel Xeon).", "r²SCAN single point of a reference in our DFT code, 2 runs (1 to 2 atoms): 2 to 13 s each on 8 vCPUs (AMD EPYC)."]}